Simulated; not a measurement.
{"title": "Nb dissolved in Re", "series": ["Guests in Re, on the host's site", "Nb in elemental metals, on the host's site"], "method": "Plane-wave PAW DFT in our DFT code, in a neutral periodic cell of the ideal crystal, of fixed size, at 0 K, with no zero-point energy or spin–orbit coupling. The learned potential PET-OMat-S 1.0 proposed starting structures, and gives none of the values. r²SCAN relaxed them with quicker settings: a 2×2×2 k-mesh, a smearing of 0.2 eV, coarser grids, larger cores for a host's late metals, and plane waves that fade out around 390 eV. r²SCAN's energies are single points at those structures, on a 6×6×5 mesh (interpolated from a coarser one) with that cutoff at 450 eV and a search for lower electronic and magnetic states, and are extrapolated from a smearing of 0.1 eV to none. PBEsol, RPBE and optB86b-vdW gave single points on the coarse mesh, with spin only where r²SCAN has moments and with those structures stretched to each one's own lattice, and take r²SCAN's correction for the mesh.", "definitions": "A solution energy is that of putting one guest atom in the crystal, and is positive where that costs energy. The guest comes from body-centred cubic Nb. A removed host atom joins the host. A relaxation volume is by how much the defect would swell the crystal at a fixed shape (which the bulk modulus also assumes), from the cell's pressure. The strain energy is roughly what that swelling would take off the solution energy, and hasn't been taken off. A route's highest saddle includes the making of any vacancy, and so is its activation energy in equilibrium, along its easiest direction. Routes and sites that aren't listed aren't compared, and may be lower.", "known_errors": "These solution energies haven't been checked against measurements. In metals, solutes' activation energies by vacancies were on average 6% off the measured ones, and their differences 74%. That misses our mark for the differences. In tests, a final mesh 1.6 times as dense moved 9 solution energies by 0.03 eV on average (0.9% of their size, and 0.06 eV at most). Cells of twice the size moved 15 solution energies by 0.05 eV on average (1.4% of their size, and 0.19 eV at most). VASP in our DFT code's place moved 9 solution energies by 0.01 eV on average (0.3% of their size, and 0.03 eV at most).", "host": {"name": "Re", "structure": "hexagonal close-packed", "space_group": "P6_3/mmc (194)", "r²SCAN lattice constants, Å": [2.759, 2.759, 4.46], "r²SCAN bulk modulus, GPa": 387, "supercell": "96 sites, at least 11.04 Å from their images"}, "sites": {"on the Re site": {"solution energy, eV": {"r²SCAN": 0.67, "PBEsol": 0.65, "RPBE": 0.61, "optB86b-vdW": 0.58}, "agreement": "r²SCAN, PBEsol, RPBE and optB86b-vdW put it from 0.58 to 0.67 eV, a spread of 13% of r²SCAN's value.", "in r²SCAN": {"guest's nearest atoms' distances, Å": {"Re": [2.79, 2.79, 2.79, 2.79, 2.8, 2.8, 2.8, 2.8, 2.81, 2.81, 2.81, 2.81]}, "guest's Bader charge, e": 1.16, "guest's Bader volume, Å³": 12.1, "guest's moment, μB": 0.0, "relaxation volume, Å³": 3.4, "those distances in the perfect crystal, Å": {"Re": [2.74, 2.74, 2.74, 2.74, 2.74, 2.74, 2.76, 2.76, 2.76, 2.76, 2.76, 2.76]}, "guest's distance from the site, Å": 0.02, "largest move of a host atom, Å": 0.07, "strain energy of the fixed cell, eV": 0.01, "atoms around the guest (x y z from it, Å)": "Re 2.79 0.00 0.00; Re 1.39 -2.42 0.00; Re 1.38 -0.80 -2.29; Re 1.38 -0.80 2.29; Re 1.38 2.43 0.00; Re -1.42 -2.41 0.00; Re -1.40 2.43 0.00; Re -2.80 0.00 0.00; Re -0.02 1.62 -2.29; Re -1.41 -0.79 -2.29; Re -1.41 -0.79 2.29; Re -0.02 1.62 2.29"}}}, "compared": {"each route's highest saddle over the guest on its lowest site, eV": {"by vacancies": {"r²SCAN": 4.56, "PBEsol": 4.91, "RPBE": 4.41, "optB86b-vdW": 4.73}}}, "run_times": ["r²SCAN relaxation of the perfect supercell, in our DFT code (96 atoms): 49 s on 16 vCPUs (AMD EPYC).", "r²SCAN single points at the full cutoff, on the fine mesh with a search for lower electronic states, and on the coarse mesh, in our DFT code (96 atoms): 520 s on 16 vCPUs (AMD EPYC).", "single points in PBEsol, RPBE, optB86b-vdW, in our DFT code (96 atoms): 114 s on 8 vCPUs (AMD EPYC).", "relaxations of a reference crystal or molecule in each functional, in our DFT code, 4 runs (1 to 2 atoms): 4 to 14 s each on 8 vCPUs (AMD EPYC).", "a search for single sites' forms with the learned potential PET-OMat-S 1.0, which only proposes structures (96 atoms): 40 s on 4 vCPUs (Intel Xeon).", "r²SCAN relaxations of one site, in our DFT code (96 atoms): 141 s on 8 vCPUs (AMD EPYC 9755).", "r²SCAN single points at the full cutoff, on the fine mesh with a search for lower electronic states, and on the coarse mesh, in our DFT code (96 atoms): 40 s on one H100.", "single points in PBEsol, RPBE, optB86b-vdW, in our DFT code (96 atoms): 11 s on one H100."]}